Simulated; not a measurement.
{"formula": "InGa2As3", "space_group": "Cc", "property": "point defect", "of": {"defect": "As on Ga's site", "site": ["Ga", "4a", 0.0003, 0.417, -0.0001]}, "method": {"name": "HSE06 supercell at one k-point, with the atoms held where r²SCAN+rVV10 left them after a search in PBEsol, and corrected for its size", "program": "VASP 6.6.1, with our DFT code for the band gap and the permittivities, and pydefect 0.10.1 for the correction", "known_error": "This sort of defect wasn't checked systematically, but donors' levels deeper than 0.1 eV were 0.3 eV from measured ones on average, and anion vacancies' 0.5 eV."}, "notes": ["Charges from +2 to −2 were calculated, in a supercell of 48 atoms whose images lie 10.8 Å apart. There, at one mean-value k-point, away from Γ, VASP relaxed 19 defect structures with PBEsol, and then, with r²SCAN+rVV10, the best at each charge that the defect held. A relaxation stops, often at its first step in the second functional, once it is predicted to gain under 4 meV more in the first or 8 meV in the second, and that gain is counted. One that runs out of steps may have up to 50 meV left. The size correction (after Kumagai and Oba) uses a static permittivity of 14.3 to 14.4 by axis. Of two sites it is on the one that is lowest at a charge of +2, by 0.06 eV in PBEsol. Its other charges were started only there, and on another site its levels may differ.", "Only the nearest neighbours are listed, so longer bonds may be left out."], "caution": "The crystal's structure or ground state is in some doubt; see the notes after the results.", "structure": {"cell": {"a": 7.085, "b": 12.295, "c": 7.073, "beta": 109.27}, "sites": [["In", "4a", 0, 0.086, 0], ["Ga", "4a", 0.0003, 0.417, -0.0001], ["Ga", "4a", 0.4992, 0.246, -0.0006], ["As", "4a", 0.364, 0.4071, 0.1102], ["As", "4a", 0.3675, 0.2399, 0.6302], ["As", "4a", 0.3918, 0.0817, 0.1321]], "relaxed_in": "r²SCAN+rVV10", "starting_structure": "a calculated one from the Alexandria database"}, "values": {"host_band_gap_eV": 1.01, "stable_charges": [2, 1, 0], "transition_levels": [{"charges": "+2/+1", "above_valence_band_eV": 0.58, "below_conduction_band_eV": 0.42}, {"charges": "+1/0", "above_valence_band_eV": 0.93, "below_conduction_band_eV": 0.08}]}, "ground_state": {"method": "r²SCAN+rVV10", "program": "our DFT code", "energy_above_hull_meV_per_atom": 11, "magnetic_order": "none"}, "notes_on_the_results": {"notes": ["VASP then ran HSE06 on four of the defect's structures and on the perfect cell, with the atoms held. Those are the states that were stable in r²SCAN or might become so, and the hybrid hasn't tested any other charge. The valence-band top is the perfect cell's highest level, moved by r²SCAN's step from its k-point to the true top, and the gap of 1.0 eV is HSE06's by our DFT code.", "As the Fermi level rises through the gap, the defect's charge goes from +2 to +1, then 0. (+2/+1) lies 0.58 eV above the valence-band top and 0.42 eV below the conduction-band bottom. (+1/0) lies 0.93 eV above the valence-band top and 0.08 eV below the conduction-band bottom. No negative state was found to be stable in the gap.", "Counting from the valence-band top, the study from r²SCAN+rVV10's energies, in the same gap, has (+2/+1) at 0.42 eV; (+1/0) at 0.80 eV.", "At a charge of +2, it has 4 As at 2.45 to 2.50 Å, where Ga had 4 As at 2.45 Å. At a charge of +1, with one unpaired electron and 78% of the atoms' spin on five As, it has 4 As at 2.51 to 2.56 Å, where Ga had 4 As at 2.45 Å. At a charge of 0, it has 4 As at 2.57 to 2.65 Å, where Ga had 4 As at 2.45 Å.", "The remaining notes are on the crystal's structure and ground state.", "At its size, the gap in r²SCAN+rVV10 is typically 20 to 40% too narrow, by our tests, and can be under half the real one."]}, "run_times": {"this_property": ["Our DFT code, r²SCAN single point, 2 runs (12 atoms): 11 s (36 k-points) and 29 s (135 k-points) on 4 vCPUs (AMD EPYC).", "Our DFT code, r²SCAN single point with band energies (12 atoms, 100 k-points, bands at 150 k-points): 32 s on 16 vCPUs (AMD EPYC).", "Our DFT code, r²SCAN single point with band energies, 2 runs (12 atoms): 19 s (4×4×4 k-mesh, bands at 4 k-points) and 25 s (100 k-points, bands at 5 k-points) on 4 vCPUs (AMD EPYC).", "Our DFT code, HSE06 single point with band energies (12 atoms, 4×4×4 k-mesh, bands at 2 k-points): 3.1 min on 16 vCPUs (AMD EPYC).", "Our DFT code, r²SCAN DFPT Γ-point phonons, permittivity and Born charges with their ground state (12 atoms, 135 k-points, further k-points of its own for the field's response): 3.8 min on 16 vCPUs (AMD EPYC).", "pydefect, finite-size charge corrections, 26 runs: 2 to 4 s each on 4 vCPUs (AMD EPYC), summing to 58 s.", "Its runs, timed or not, include those on the perfect crystal, and the semilocal search for the defect's structures."]}}